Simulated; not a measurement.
{"formula": "NiGeF6", "space_group": "P-31c", "property": "Bader charges", "method": {"name": "r²SCAN+U (U = 2.4 eV on Ni), with Bader's analysis of the density", "program": "our DFT code", "known_error": "In our tests on over 100 crystals, our DFT code's and VASP's mean charges of an element differed by 0.01 e in the median, and by about 0.3 e at most, in perchlorates, where our DFT code's match a calculation with all the electrons."}, "notes": ["A Bader charge is not an oxidation state: in a salt it's usually smaller, and in an alloy it also counts how the atoms share the space.", "Our own script averages the atoms' charges, and gives any maximum of the density on a bond between two like atoms of a non-metal or metalloid to those atoms.", "The remaining notes are on the crystal's structure and ground state.", "In our tests on five chlorides and bromides, the gap in r²SCAN with a U was up to 1.5 eV too narrow. We have tested no fluoride, whose gap may be several eV too narrow.", "r²SCAN+U can choose the wrong magnetic order, or give one to a crystal that really has none."], "caution": "The crystal's structure or ground state is in some doubt; see the notes after the results.", "structure": {"cell": {"a": 4.785, "c": 8.95}, "sites": [["Ni", "2c", "1/3", "2/3", 0.25], ["Ge", "2b", 0, 0, 0], ["F", "12i", 0.011, 0.313, 0.1166]], "relaxed_in": "r²SCAN+U (U = 2.4 eV on Ni)", "starting_structure": "a calculated one from the Alexandria database"}, "values": {"mean_charges_e": {"Ni": 1.56, "Ge": 2.82, "F": -0.73}, "mean_basin_volumes_Å3": {"Ni": 8.8, "Ge": 5.4, "F": 12.4}}, "ground_state": {"method": "r²SCAN+U", "program": "our DFT code", "energy_above_hull_meV_per_atom": 15, "magnetic_order": "antiferromagnetic"}, "notes_on_the_results": {"notes": ["The remaining notes are on the crystal's structure and ground state.", "The crystal lies 15 meV per atom above another structure of this formula, one built by analogy with a form of NiSnF₆, in space group R-3."]}, "run_times": {"this_property": ["Our DFT code, r²SCAN+U single point with Bader charges (16 atoms, 320 k-points, spin-polarised): 29 s on 16 vCPUs (AMD EPYC)."]}}